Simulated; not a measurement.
{"formula": "Sc3Mg3Co", "space_group": "Fd-3m", "property": "electric field gradients and quadrupole couplings", "method": {"name": "r²SCAN", "program": "dft", "known_error": "In our tests on 74 crystals, none a known magnet or with a U, 83 quadrupole couplings lay typically 10% from the measured ones, but small ones can be far off, and in four salts with nearly degenerate d orbitals Fe's Mössbauer splittings were mostly 1.6 to 3 times too large."}, "notes": ["The gradients are for atoms at rest. Vzz is the tensor's principal value of largest size. A coupling is the size of eQVzz/h, for the isotope's tabulated quadrupole moment Q (Stone, IAEA, INDC(NDS)-0833, 2021). A site's number counts its element's sites in the structure's order.", "The gradients are those of the magnetic state, whose order, uneven filling of the orbitals or slight distortion can give a site a gradient or an asymmetry that the structure's symmetry forbids. Where it makes a site's atoms differ, the largest is given. An NQR line leaves out the hyperfine field of that order, which would split it.", "The remaining notes are on the crystal's structure and ground state.", "r²SCAN puts the magnetic metals Cr, Fe and Co too low in energy beside many of their compounds, so one that has been made can seem unstable, most of all where that element is among its competing phases."], "caution": "Some of these results are doubtful; see the notes after them.", "structure": {"origin_choice": 2, "cell": {"a": 13.442}, "sites": [["Sc", "48f", 0.4337, 0.125, 0.125], ["Mg", "16c", 0, 0, 0], ["Mg", "32e", 0.2101, 0.2101, 0.2101], ["Co", "16d", 0.5, 0.5, 0.5]], "relaxed_in": "r²SCAN", "starting_structure": "a calculated one from the Alexandria database"}, "values": {"sites": {"Sc": {"Vzz_1e21_V_per_m2": -3.38, "asymmetry": 0.25, "Vzz_axis": "along ⟨110⟩", "isotope": "45Sc", "quadrupole_coupling_size_MHz": 18.0, "highest_NQR_line_MHz": 3.83}, "Mg1": {"Vzz_1e21_V_per_m2": 0.58, "asymmetry": 0.0, "isotope": "25Mg", "quadrupole_coupling_size_MHz": 2.81, "highest_NQR_line_MHz": 0.843}, "Mg2": {"Vzz_1e21_V_per_m2": 0.34, "asymmetry": 0.0, "isotope": "25Mg", "quadrupole_coupling_size_MHz": 1.64, "highest_NQR_line_MHz": 0.493}, "Co": {"Vzz_1e21_V_per_m2": -0.16, "asymmetry": 0.0, "isotope": "59Co", "quadrupole_coupling_size_MHz": 1.63, "highest_NQR_line_MHz": 0.35}}}, "ground_state": {"method": "r²SCAN", "program": "dft", "energy_above_hull_meV_per_atom": 114, "magnetic_order": "ferrimagnetic", "kind_of_order_is_decided_in_this_method": false}, "notes_on_the_results": {"notes": ["At Mg1, Mg2 and Co, a coarser mesh of k-points may change the gradient by up to a quarter, or by 0.04 × 10²¹ V/m² where it is small.", "The remaining notes are on the crystal's structure and ground state.", "The magnetic order is undecided, since the lowest states are too close to rank with confidence. DFT often gives a metal weak moments that the real one lacks, so this one's may not be real."]}, "run_times": {"this_property": ["r²SCAN single point with electric field gradients, 2 runs (28 atoms, spin-polarised): 68 s (5×5×5 k-mesh) and 2.5 min (6×6×6 k-mesh) on 16 vCPUs (Intel Xeon)."]}}